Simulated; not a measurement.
{"formula": "CaAgTaS4", "space_group": "Cmcm", "property": "refractive index and optical absorption", "method": {"name": "r²SCAN+rVV10 by independent particles, moved to HSE06's gap, without excitons, local fields, phonons or spin–orbit coupling", "program": "dft", "known_error": "In our tests on 54 crystals with direct gaps over 1.2 eV, it missed the refractive index measured below the gap by 3% on average, while Abbe numbers were about a quarter too high, and absorption near the edge was often only half the measured."}, "notes": ["The onsets share the error of HSE06's gap. In our tests on nine compounds of Cu with an early transition metal, HSE06 was usually too wide, by 0.3 eV on average, and in two such oxides of Ag it was within 0.25.", "Coordinates of k are in the reciprocal axes of the conventional cell.", "The remaining notes are on the crystal's structure and ground state.", "r²SCAN+rVV10 puts Cu's and Ag's filled d levels too high, so such a compound's gap is typically 0.6 to 1.1 eV too narrow, and can close."], "values": {"refractive_index_at_long_wavelengths": 2.38, "electronic_permittivity": 5.65, "refractive_index_at_589_nm": 2.55, "refractive_index_at_589_nm_by_polarisation": {"along a": 2.46, "along b": 2.49, "along c": 2.69}, "birefringence_at_long_wavelengths": 0.179, "birefringence_at_589_nm": 0.225, "abbe_number": 9.7, "onset_of_direct_absorption_at_1_per_μm_eV": 2.94, "onset_above_band_gap_eV": 0.18, "onset_of_direct_absorption_at_10_per_μm_eV": 3.46, "direct_absorption_at_589_nm_per_μm": 0, "efficiency_of_an_ideal_solar_cell_0.5_μm_thick_by_direct_absorption_percent": 4.9}, "structure": {"cell": {"a": 7.614, "b": 11.289, "c": 8.081}, "sites": [["Ag", "4c", 0, 0.3631, 0.25], ["Ca", "4a", 0, 0, 0], ["Ta", "4c", 0, 0.6385, 0.25], ["S", "8f", 0, 0.2487, 0.521], ["S", "8g", 0.2473, 0.5191, 0.25]], "relaxed_in": "r²SCAN+rVV10", "starting_structure": "a calculated one from the Alexandria database"}, "ground_state": {"method": "r²SCAN+rVV10", "program": "dft", "energy_above_hull_meV_per_atom": 78, "magnetic_order": "none"}, "notes_on_the_results": {"notes": ["Every transition is moved up by 0.67 eV, which makes the least direct gap 2.84 eV, as in HSE06. The band gap in HSE06 is 2.76 eV, and without phonons nothing is absorbed between the two.", "The transition across r²SCAN+rVV10's least direct gap, at a point near k = (0, 0.16, 0), is weak: its Kane energy 2|p|²/m is 0.12 eV, as a mean over polarisations (0.37 along a, 0.00 along b and 0.00 along c). The first transition at that point whose mean Kane energy is 1 eV or more lies 1.21 eV higher.", "Some polarisation reaches 1 per μm at 2.86 eV, and at 3.57 eV all of them do, a spread of 0.71 eV. By axis, it is first reached at 2.86 eV along a, 3.57 eV along b and 3.15 eV along c.", "Up to 10 eV, the mean ε₂, smoothed by 0.1 eV, has peaks of 7.4 at 4.6 eV, 6.8 at 6.6 eV and 4.7 at 8.1 eV.", "Sunlight (AM1.5G) offers 3.4 mA/cm² above the band gap of 2.76 eV, of which a film 500 nm thick on a mirror, with no reflection at its front, absorbs 2.2 by direct transitions. With only the radiative loss of a perfect absorber with that gap, a film's efficiency would be 4.9%."]}, "run_times": {"this_property": ["HSE06 single point with band energies (14 atoms, 36 k-points, bands at 5 k-points): 32 s on 16 vCPUs (AMD EPYC).", "r²SCAN+rVV10 single point with independent-particle optics, 2 runs (14 atoms, 48 k-points): 32 s (1 k-point for the optics, 45 empty bands) and 8.1 min (84 empty bands, k·p interpolation between the k-points) on 4 vCPUs (AMD EPYC).", "Together these used 43 vCPU-minutes."]}}